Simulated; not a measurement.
{"formula": "Rb2PbSb2", "space_group": "C2/m", "property": "relaxed structure and formation energy", "method": {"name": "r²SCAN+rVV10", "program": "dft"}, "notes": ["A learned potential took the relaxation's first steps, and DFT finished it. No distortion of lower symmetry was looked for, except any that an order of spins or orbitals brings, so the crystal may be unstable against one.", "The values with spin–orbit coupling rest on a further run, with no atom moved. All the others leave it out.", "The hull is built from a list of measured and predicted phases of these elements, in the same method. Most of those were relaxed by a learned potential and then loosely by DFT, which in a few left the potential's cell as it was.", "Without spin–orbit coupling, which lowers free atoms of Tl, Pb, Bi and Po, the cohesive energy is too high.", "A label such as Rb1 counts that element's sites, in the structure's order.", "The formation energy is relative to bcc Rb, fcc Pb and rhombohedral Sb.", "Our list of phases has no other structure of this formula, so none was compared.", "Its two gaps alone don't show whether spin–orbit coupling has inverted the bands.", "Without spin–orbit coupling, the gap in r²SCAN+rVV10 of a compound of Pb, Bi or Po can be far wider than the real one, as it is in PbTe and Bi₂Te₃."], "caution": "Some of these results are doubtful; see the notes after them.", "structure": {"cell": {"a": 12.748, "b": 5.859, "c": 11.715, "beta": 118.32}, "sites": [["Rb", "4i", 0.0111, 0, 0.1814], ["Rb", "4i", 0.1756, 0, 0.5977], ["Pb", "4i", 0.2866, 0, 0.146], ["Sb", "4i", 0.3698, 0, 0.943], ["Sb", "4i", 0.4749, 0, 0.6076]], "relaxed_in": "r²SCAN+rVV10", "before_relaxation": {"source": "a calculated one from the Alexandria database", "space_group": "C2/m", "cell": {"a": 13.132, "b": 5.881, "c": 12.061, "beta": 119.37}, "sites": [["Rb", "4i", 0.013, 0, 0.1852], ["Rb", "4i", 0.1774, 0, 0.5983], ["Pb", "4i", 0.2848, 0, 0.1405], ["Sb", "4i", 0.3706, 0, 0.9437], ["Sb", "4i", 0.4788, 0, 0.6079]]}}, "values": {"formation_energy_eV_per_atom": -0.442, "energy_above_hull_meV_per_atom": 36, "cohesive_energy_eV_per_atom": 2.51, "band_gap_eV": 0.08, "gap_is_direct": true, "least_direct_gap_eV": 0.08, "density_g_per_cm3": 5.36, "volume_Å3_per_atom": 38.51, "magnetic_order": "none", "formation_energy_with_spin_orbit_eV_per_atom": -0.442, "band_gap_with_spin_orbit_eV": 0.09, "least_direct_gap_with_spin_orbit_eV": 0.12, "dimensions_of_bonding": 3, "is_polar": false, "nearest_neighbours_Å": {"Sb–Sb": 2.88, "Pb–Sb": 3.03, "Rb–Sb": 3.6, "Rb–Pb": 3.73}, "neighbours": {"Rb1": "4 Pb (1 at 3.73, 1 at 3.91 and 2 at 3.98 Å), 7 Sb (6 at 3.78 to 3.89 and 1 at 4.36 Å) and 5 Rb at 4.12 to 4.63 Å", "Rb2": "6 Sb at 3.60 to 3.93 Å, 7 Rb at 3.94 to 4.64 Å and 2 Pb at 4.06 Å", "Pb": "4 Sb (1 at 3.03, 1 at 3.04 and 2 at 3.42 Å, the nearest two 100° apart) and 6 Rb at 3.73 to 4.06 Å", "Sb1": "1 Sb at 2.93 Å, 3 Pb (1 at 3.03 and 2 at 3.42 Å) and 6 Rb (5 at 3.60 to 3.89 and 1 at 4.36 Å)", "Sb2": "1 Sb at 2.88 Å, 1 Pb at 3.04 Å (Sb–Sb–Pb 107°) and 7 Rb at 3.70 to 3.93 Å"}, "lowest_mixture_of_other_formulas": [{"formula": "RbPbSb", "space_group": "Pnma", "share_of_atoms": 0.6, "formation_energy_eV_per_atom": -0.416, "structure_is_from": "OQMD"}, {"formula": "RbSb", "space_group": "P2_1/c", "share_of_atoms": 0.4, "formation_energy_eV_per_atom": -0.569}], "energy_above_that_mixture_meV_per_atom": 36}, "notes_on_the_results": {"notes": ["With a gap as narrow as this crystal's, r²SCAN+rVV10 can put the wrong valley lowest, as it does in Ge.", "No moments survive from a start with parallel spins.", "The band gap is direct, at a point near k = (0, 0.6, 0). Here k is in the reciprocal axes of the conventional cell."], "on_the_method": {"known_error": "On compounds with a large volume per atom in our tests, it missed measured formation enthalpies by 0.06 eV per atom and volumes by 1.7% on average. Its competing phases and elements may have used any of our builds. Put on one zero, their energies agreed within 0.13 meV per atom in nine of ten, but about one magnetic run in fifty ended in another state."}}, "run_times": {"relaxation_and_ground_state": ["The learned potential PET-MAD, first guess at the structure, which DFT may not use (10 atoms): 13 s on 4 vCPUs (AMD EPYC).", "r²SCAN+rVV10 single point, 4 runs (10 atoms): from 12 s (30 k-points, light settings) to 24 s (30 k-points, spin-polarised) on 4 vCPUs (Intel Xeon), summing to 77 s.", "r²SCAN+rVV10 relaxation, 3 runs (10 atoms): from 10 s (240 k-points, 2 steps) to 21 s (64 k-points, 8 steps) on 16 vCPUs, summing to 47 s.", "r²SCAN+rVV10 single point with band energies, 3 runs (10 atoms, 120 k-points): from 14 s (bands at 51 k-points) to 27 s (bands at 183 k-points) on 16 vCPUs (Intel Xeon), summing to 67 s.", "r²SCAN+rVV10+SOC single point with band energies, 2 runs (10 atoms, 81 k-points): 22 s (bands at 12 k-points) and 46 s (with a search for the band edges over many further k-points) on 16 vCPUs (Intel Xeon).", "Together these used 55 vCPU-minutes."]}}